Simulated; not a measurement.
{"formula": "CdTe", "space_group": "F-43m", "property": "relaxed structure and ground state", "method": {"name": "rVV10", "program": "VASP 6.6.1", "in_general": "The crystal is relaxed with density functional theory in VASP, a plane-wave PAW code, using rVV10, a nonlocal van der Waals functional, with spin. DFT starts from a learned potential's guess (PET-MAD or PET-OMat) where that lies near the starting structure, and from the starting structure too where the guess goes far. A few collinear magnetic orders are tried wherever a moment survives, and the relaxation keeps the starting symmetry unless such an order lowers it. All this is at 0 K, for perfectly ordered crystals, without zero-point energy, spin–orbit coupling or a Hubbard U. VASP gives the energies, forces and stresses, and our own optimiser moves the atoms and the cell, with the stress corrected for the finite cutoff.", "caveats": ["Spin–orbit coupling, which is left out, may narrow or close this gap. In our tests on 257 tellurides, pooled over methods from PBE and r²SCAN to hybrids and G₀W₀, it took 0.2 eV off the gap in the median, and up to 0.6."]}, "structure": {"cell": {"a": 6.63}, "sites": [["Cd", "4a", 0, 0, 0], ["Te", "4c", 0.25, 0.25, 0.25]], "relaxed_in": "rVV10", "starting_structure": "a measured one from the Crystallography Open Database", "before_relaxation": {"space_group": "F-43m", "cell": {"a": 6.48}, "sites": [["Cd", "4a", 0, 0, 0], ["Te", "4c", 0.25, 0.25, 0.25]]}}, "values": {"volume_Å3_per_atom": 36.43, "density_g_per_cm3": 5.47, "formation_energy_eV_per_atom": -0.392, "band_gap_eV": 0.33, "least_direct_gap_eV": 0.33, "magnetic_order": "none"}, "measured": ["Measured at an unlisted temperature: a = 6.480 Å (Wyckoff, Crystal Structures, volume 1, 1963; COD 9008840). The relaxed volume is 7.1% larger."], "notes_on_the_results": {"notes": ["Relaxed CdTe: space group F-43m, 2 atoms in the primitive cell, 36.43 Å³ per atom, 5.47 g/cm³", "Neighbours: Cd has 4 Te at 2.87 Å [CdTe₄ tetrahedron]. Te has 4 Cd at 2.87 Å.", "Formation energy: −0.392 eV per atom, from hcp Cd (space group P6_3/mmc) and trigonal Te (space group P3_121).", "Magnetism: no moments survive from a start with parallel spins.", "Band gap (rVV10): 0.33 eV, direct, at Γ. Spin–orbit coupling, which is left out, may narrow or close this gap. In our tests on 257 tellurides, pooled over methods from PBE and r²SCAN to hybrids and G₀W₀, it took 0.2 eV off the gap in the median, and up to 0.6."]}, "run_times": {"this_calculation": ["VASP, rVV10 single point, 2 runs (2 atoms): 13 s (864 k-points) and 17 s (4×4×4 k-mesh, spin-polarised, light settings) on 16 vCPUs.", "The learned potential PET-OMat, finite-difference Hessian to precondition DFT's relaxation, 2 runs (2 atoms): 6 to 7 s each on 4 vCPUs (AMD EPYC).", "VASP, rVV10 relaxation, 2 runs (2 atoms, 3 steps): 29 s (5×5×5 k-mesh) and 34 s (7×7×7 k-mesh) on 16 vCPUs (AMD EPYC).", "VASP, rVV10 single point with band energies (2 atoms, 7×7×7 k-mesh, bands at 76 k-points): 22 s on 16 vCPUs (AMD EPYC).", "Together these used 32 vCPU-minutes."]}}